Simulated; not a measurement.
{"material": "amorphous Be₀.₆Tb₀.₄O₁.₂ on GaN", "family": "amorphous insulators on GaN and silicon carbide", "design": {"channel": "GaN", "host": "Be", "guest": "Tb", "share": 0.4, "nitrogen": 0}, "what": "one periodic stack of amorphous Be₀.₆Tb₀.₄O₁.₂ and GaN(0001), with two interfaces", "formula": "Be33Ga120Tb22H18N120O75", "method": "Quenched from the melt with the learned potential PET-MAD, and partly relaxed in r²SCAN (our DFT code) with the channel's inner planes held. The barriers use this stack's line-up, HSE06 edges for the channel, and dielectric-dependent PBE0 edges for the vibrating glass. The channel is two mirrored halves, whose backs are capped with hydrogen and face each other across a gap.", "check_against_measurements": {"summary": "Barriers for holes were compared with 18 photoemission values from three groups, mostly of simple oxides on GaN. A change of insulator within one group's values was 0.63 eV off, against 1.03 eV for predicting no change, but among the metal oxides alone it was hardly better than predicting no change. Barriers for electrons failed the same check (1.6 eV off, no better than no change), and oxynitrides, the interface's own dipole and the other properties are unchecked.", "properties": {"barrier for holes": {"bar": "missed, with an error in a change of 0.63 eV, where 0.5 was allowed and predicting no change gives 1.03", "least_change_taken_as_resolved": "0.65 eV"}}, "failed": {"barrier for electrons": "an error in a change of 1.63 eV, against a bar of 0.50 and 1.60 for predicting no change"}}, "known_limit": "Against 12 measured cases on GaN and SiC, ten of this method's conduction edges were within about 0.8 eV, as often high as low. MgO's was about 3 eV too low, and that of an oxide of Al and Ti 1.5 eV too high. So a change in the barrier for electrons between insulators was no better than predicting none. Where our DFT code holds a lanthanide's 4f shell in the core, it uses pslibrary's PAW files with an added f projector. That projector was set by agreement with VASP, so a repeat in VASP isn't wholly independent.", "caveats": ["The learned potential treated Tb as Y. DFT has Tb with its 4f shell in the core, so the edges leave out any 4f levels.", "By our own rule, a cell is partly crystallised if its cations' strongest Bragg peak is over half a perfect crystal's. Glassy ones have 0.15 to 0.4 of it, and some lie between.", "The hybrid's gaps of these glasses can miss those of real films by about 2 eV either way. Silica's is 9.9 eV against a measured 8.9 (Afanas'ev and Stesmans, 2000), and MgO's barriers on GaN are 2.3 eV for holes and 0.1 for electrons, against a measured 1.2 and 2.8 (Supardan and colleagues, 2019)."], "quench_ps": 14.1, "partly_crystallised": false, "strongest_bragg_peak_of_the_cations": 0.159, "barriers_ev": {"electrons": 2.198, "holes": 0.993}, "r2scan_gap_at_one_k_point_ev": 2.241, "largest_force_left_ev_angstrom": 0.115, "structure_from_learned_potential": {"lattice_angstrom": [[9.567, 5.524, 0.0], [-9.567, 5.524, 0.0], [0.0, 0.0, 44.844]], "sites_fractional": [["Ga", 0.996, 0.5074, 0.6268], ["Ga", 0.1529, 0.8314, 0.6255], ["Ga", 0.996, 0.0005, 0.6261], ["Ga", 0.1653, 0.3383, 0.6247], ["Ga", 0.3311, 0.6787, 0.6263], ["Ga", 0.3365, 0.1709, 0.625], ["Ga", 0.5007, 0.508, 0.6234], ["Ga", 0.6669, 0.8416, 0.6282], ["Ga", 0.4972, 0.0039, 0.6225], ["Ga", 0.6689, 0.3349, 0.6272], ["Ga", 0.8259, 0.6694, 0.6239], ["Ga", 0.838, 0.1734, 0.6232], ["N", 0.163, 0.6706, 0.6114], ["N", 0.3251, 0.9989, 0.6113], ["N", 0.1668, 0.1684, 0.6118], ["N", 0.3314, 0.5082, 0.6124], ["N", 0.501, 0.8378, 0.6111], ["N", 0.5021, 0.3386, 0.6117], ["N", 0.6635, 0.6756, 0.6107], ["N", 0.8325, 0.0023, 0.611], ["N", 0.6678, 0.1695, 0.6105], ["N", 0.828, 0.5021, 0.6111], ["N", 0.9914, 0.836, 0.61], ["N", 0.002, 0.3442, 0.6108], ["Ga", 0.166, 0.6668, 0.568], ["Ga", 0.3314, 0.9993, 0.5676], ["Ga", 0.1663, 0.1661, 0.568], ["Ga", 0.3328, 0.5014, 0.568], ["Ga", 0.5008, 0.8333, 0.5678], ["Ga", 0.5011, 0.3339, 0.5679], ["Ga", 0.6668, 0.6688, 0.5675], ["Ga", 0.8328, 0.999, 0.5678], ["Ga", 0.6672, 0.1675, 0.5673], ["Ga", 0.8326, 0.4998, 0.5679], ["Ga", 0.9991, 0.8341, 0.5672], ["Ga", 0.0005, 0.3355, 0.5675], ["N", 0.0, 0.5, 0.5535], ["N", 0.1667, 0.8333, 0.5535], ["N", 0.0, 0.0, 0.5535], ["N", 0.1667, 0.3333, 0.5535], ["N", 0.3333, 0.6667, 0.5535], ["N", 0.3333, 0.1667, 0.5535], ["N", 0.5, 0.5, 0.5535], ["N", 0.6667, 0.8333, 0.5535], ["N", 0.5, 0.0, 0.5535], ["N", 0.6667, 0.3333, 0.5535], ["N", 0.8333, 0.6667, 0.5535], ["N", 0.8333, 0.1667, 0.5535], ["Ga", 0.0, 0.5, 0.5098], ["Ga", 0.1667, 0.8333, 0.5098], ["Ga", 0.0, 0.0, 0.5098], ["Ga", 0.1667, 0.3333, 0.5098], ["Ga", 0.3333, 0.6667, 0.5098], ["Ga", 0.3333, 0.1667, 0.5098], ["Ga", 0.5, 0.5, 0.5098], ["Ga", 0.6667, 0.8333, 0.5098], ["Ga", 0.5, 0.0, 0.5098], ["Ga", 0.6667, 0.3333, 0.5098], ["Ga", 0.8333, 0.6667, 0.5098], ["Ga", 0.8333, 0.1667, 0.5098], ["N", 0.1667, 0.6667, 0.4956], ["N", 0.3333, 1.0, 0.4956], ["N", 0.1667, 0.1667, 0.4956], ["N", 0.3333, 0.5, 0.4956], ["N", 0.5, 0.8333, 0.4956], ["N", 0.5, 0.3333, 0.4956], ["N", 0.6667, 0.6667, 0.4956], ["N", 0.8333, 1.0, 0.4956], ["N", 0.6667, 0.1667, 0.4956], ["N", 0.8333, 0.5, 0.4956], ["N", 0.0, 0.8333, 0.4956], ["N", 1.0, 0.3333, 0.4956], ["Ga", 0.1667, 0.6667, 0.4519], ["Ga", 0.3333, 1.0, 0.4519], ["Ga", 0.1667, 0.1667, 0.4519], ["Ga", 0.3333, 0.5, 0.4519], ["Ga", 0.5, 0.8333, 0.4519], ["Ga", 0.5, 0.3333, 0.4519], ["Ga", 0.6667, 0.6667, 0.4519], ["Ga", 0.8333, 1.0, 0.4519], ["Ga", 0.6667, 0.1667, 0.4519], ["Ga", 0.8333, 0.5, 0.4519], ["Ga", 0.0, 0.8333, 0.4519], ["Ga", 1.0, 0.3333, 0.4519], ["N", 0.0, 0.5, 0.4376], ["N", 0.1667, 0.8333, 0.4376], ["N", 0.0, 0.0, 0.4376], ["N", 0.1667, 0.3333, 0.4376], ["N", 0.3333, 0.6667, 0.4376], ["N", 0.3333, 0.1667, 0.4376], ["N", 0.5, 0.5, 0.4376], ["N", 0.6667, 0.8333, 0.4376], ["N", 0.5, 0.0, 0.4376], ["N", 0.6667, 0.3333, 0.4376], ["N", 0.8333, 0.6667, 0.4376], ["N", 0.8333, 0.1667, 0.4376], ["Ga", 0.0, 0.5, 0.394], ["Ga", 0.1667, 0.8333, 0.394], ["Ga", 0.0, 0.0, 0.394], ["Ga", 0.1667, 0.3333, 0.394], ["Ga", 0.3333, 0.6667, 0.394], ["Ga", 0.3333, 0.1667, 0.394], ["Ga", 0.5, 0.5, 0.394], ["Ga", 0.6667, 0.8333, 0.394], ["Ga", 0.5, 0.0, 0.394], ["Ga", 0.6667, 0.3333, 0.394], ["Ga", 0.8333, 0.6667, 0.394], ["Ga", 0.8333, 0.1667, 0.394], ["N", 0.1667, 0.6667, 0.3797], ["N", 0.3333, 1.0, 0.3797], ["N", 0.1667, 0.1667, 0.3797], ["N", 0.3333, 0.5, 0.3797], ["N", 0.5, 0.8333, 0.3797], ["N", 0.5, 0.3333, 0.3797], ["N", 0.6667, 0.6667, 0.3797], ["N", 0.8333, 1.0, 0.3797], ["N", 0.6667, 0.1667, 0.3797], ["N", 0.8333, 0.5, 0.3797], ["N", 0.0, 0.8333, 0.3797], ["N", 1.0, 0.3333, 0.3797], ["H", 0.3333, 1.0, 0.357], ["H", 0.1667, 0.1667, 0.357], ["H", 0.3333, 0.5, 0.357], ["H", 0.5, 0.8333, 0.357], ["H", 0.6667, 0.6667, 0.357], ["H", 0.6667, 0.1667, 0.357], ["H", 0.8333, 0.5, 0.357], ["H", 0.0, 0.8333, 0.357], ["H", 1.0, 0.3333, 0.357], ["Ga", 0.0048, 0.4919, 0.0011], ["Ga", 0.171, 0.8269, 0.9993], ["Ga", 0.0036, 0.9966, 0.0022], ["Ga", 0.1722, 0.3266, 0.0004], ["Ga", 0.3366, 0.662, 0.9979], ["Ga", 0.3353, 0.1631, 0.0032], ["Ga", 0.5038, 0.4934, 0.9963], ["Ga", 0.6733, 0.8338, 0.9987], ["Ga", 0.5036, 0.9994, 0.9998], ["Ga", 0.6687, 0.3316, 0.0013], ["Ga", 0.8451, 0.6613, 0.9961], ["Ga", 0.8357, 0.1643, 0.0023], ["N", 0.1712, 0.6608, 0.0142], ["N", 0.3356, 0.9952, 0.0147], ["N", 0.1689, 0.1628, 0.016], ["N", 0.3387, 0.4959, 0.0125], ["N", 0.5034, 0.8299, 0.0131], ["N", 0.5023, 0.3327, 0.0153], ["N", 0.6728, 0.663, 0.0103], ["N", 0.8351, 0.9969, 0.0154], ["N", 0.6701, 0.1649, 0.0147], ["N", 0.8387, 0.4956, 0.0143], ["N", 0.0037, 0.8286, 0.0135], ["N", 0.0053, 0.3262, 0.0155], ["Ga", 0.1679, 0.6662, 0.0576], ["Ga", 0.3334, 0.9988, 0.0581], ["Ga", 0.1667, 0.1667, 0.0588], ["Ga", 0.3346, 0.4997, 0.0569], ["Ga", 0.5004, 0.8327, 0.0571], ["Ga", 0.5004, 0.3343, 0.0582], ["Ga", 0.6677, 0.6658, 0.0561], ["Ga", 0.8331, 0.9992, 0.0585], ["Ga", 0.6668, 0.1665, 0.0582], ["Ga", 0.8342, 0.5, 0.0577], ["Ga", 0.0002, 0.8318, 0.0574], ["Ga", 0.0009, 0.3326, 0.0585], ["N", 0.0, 0.5, 0.0722], ["N", 0.1667, 0.8333, 0.0722], ["N", 0.0, 0.0, 0.0722], ["N", 0.1667, 0.3333, 0.0722], ["N", 0.3333, 0.6667, 0.0722], ["N", 0.3333, 0.1667, 0.0722], ["N", 0.5, 0.5, 0.0722], ["N", 0.6667, 0.8333, 0.0722], ["N", 0.5, 0.0, 0.0722], ["N", 0.6667, 0.3333, 0.0722], ["N", 0.8333, 0.6667, 0.0722], ["N", 0.8333, 0.1667, 0.0722], ["Ga", 0.0, 0.5, 0.1158], ["Ga", 0.1667, 0.8333, 0.1158], ["Ga", 0.0, 0.0, 0.1158], ["Ga", 0.1667, 0.3333, 0.1158], ["Ga", 0.3333, 0.6667, 0.1158], ["Ga", 0.3333, 0.1667, 0.1158], ["Ga", 0.5, 0.5, 0.1158], ["Ga", 0.6667, 0.8333, 0.1158], ["Ga", 0.5, 0.0, 0.1158], ["Ga", 0.6667, 0.3333, 0.1158], ["Ga", 0.8333, 0.6667, 0.1158], ["Ga", 0.8333, 0.1667, 0.1158], ["N", 0.1667, 0.6667, 0.1301], ["N", 0.3333, 1.0, 0.1301], ["N", 0.1667, 0.1667, 0.1301], ["N", 0.3333, 0.5, 0.1301], ["N", 0.5, 0.8333, 0.1301], ["N", 0.5, 0.3333, 0.1301], ["N", 0.6667, 0.6667, 0.1301], ["N", 0.8333, 1.0, 0.1301], ["N", 0.6667, 0.1667, 0.1301], ["N", 0.8333, 0.5, 0.1301], ["N", 0.0, 0.8333, 0.1301], ["N", 1.0, 0.3333, 0.1301], ["Ga", 0.1667, 0.6667, 0.1737], ["Ga", 0.3333, 1.0, 0.1737], ["Ga", 0.1667, 0.1667, 0.1737], ["Ga", 0.3333, 0.5, 0.1737], ["Ga", 0.5, 0.8333, 0.1737], ["Ga", 0.5, 0.3333, 0.1737], ["Ga", 0.6667, 0.6667, 0.1737], ["Ga", 0.8333, 1.0, 0.1737], ["Ga", 0.6667, 0.1667, 0.1737], ["Ga", 0.8333, 0.5, 0.1737], ["Ga", 0.0, 0.8333, 0.1737], ["Ga", 1.0, 0.3333, 0.1737], ["N", 0.0, 0.5, 0.188], ["N", 0.1667, 0.8333, 0.188], ["N", 0.0, 0.0, 0.188], ["N", 0.1667, 0.3333, 0.188], ["N", 0.3333, 0.6667, 0.188], ["N", 0.3333, 0.1667, 0.188], ["N", 0.5, 0.5, 0.188], ["N", 0.6667, 0.8333, 0.188], ["N", 0.5, 0.0, 0.188], ["N", 0.6667, 0.3333, 0.188], ["N", 0.8333, 0.6667, 0.188], ["N", 0.8333, 0.1667, 0.188], ["Ga", 0.0, 0.5, 0.2317], ["Ga", 0.1667, 0.8333, 0.2317], ["Ga", 0.0, 0.0, 0.2317], ["Ga", 0.1667, 0.3333, 0.2317], ["Ga", 0.3333, 0.6667, 0.2317], ["Ga", 0.3333, 0.1667, 0.2317], ["Ga", 0.5, 0.5, 0.2317], ["Ga", 0.6667, 0.8333, 0.2317], ["Ga", 0.5, 0.0, 0.2317], ["Ga", 0.6667, 0.3333, 0.2317], ["Ga", 0.8333, 0.6667, 0.2317], ["Ga", 0.8333, 0.1667, 0.2317], ["N", 0.1667, 0.6667, 0.2459], ["N", 0.3333, 1.0, 0.2459], ["N", 0.1667, 0.1667, 0.2459], ["N", 0.3333, 0.5, 0.2459], ["N", 0.5, 0.8333, 0.2459], ["N", 0.5, 0.3333, 0.2459], ["N", 0.6667, 0.6667, 0.2459], ["N", 0.8333, 1.0, 0.2459], ["N", 0.6667, 0.1667, 0.2459], ["N", 0.8333, 0.5, 0.2459], ["N", 0.0, 0.8333, 0.2459], ["N", 1.0, 0.3333, 0.2459], ["H", 0.3333, 1.0, 0.2687], ["H", 0.1667, 0.1667, 0.2687], ["H", 0.3333, 0.5, 0.2687], ["H", 0.5, 0.8333, 0.2687], ["H", 0.6667, 0.6667, 0.2687], ["H", 0.6667, 0.1667, 0.2687], ["H", 0.8333, 0.5, 0.2687], ["H", 0.0, 0.8333, 0.2687], ["H", 1.0, 0.3333, 0.2687], ["O", 0.1707, 0.811, 0.8982], ["O", 0.1743, 0.0658, 0.8606], ["Tb", 0.017, 0.8263, 0.87], ["Be", 0.2871, 0.2396, 0.7458], ["Tb", 0.0622, 0.6185, 0.9292], ["Be", 0.2722, 0.5718, 0.8169], ["Be", 0.1448, 0.469, 0.8698], ["O", 0.1837, 0.8111, 0.9591], ["O", 0.3402, 0.252, 0.8233], ["Tb", 0.5171, 0.0519, 0.7975], ["Tb", 0.1748, 0.0108, 0.6929], ["Be", 0.1695, 0.7009, 0.8108], ["O", 0.7952, 0.9005, 0.7995], ["Be", 0.864, 0.1499, 0.7447], ["O", 0.0315, 0.5193, 0.7434], ["O", 0.3406, 0.7294, 0.6665], ["O", 0.8064, 0.9794, 0.7436], ["Be", 0.0095, 0.174, 0.6706], ["Be", 0.4454, 0.8509, 0.7496], ["O", 0.0899, 0.8171, 0.6643], ["O", 0.32, 0.6947, 0.7518], ["O", 0.5002, 0.2569, 0.9156], ["O", 0.7065, 0.435, 0.7319], ["O", 0.2722, 0.5092, 0.8475], ["O", 0.8764, 0.7241, 0.82], ["Be", 0.7833, 0.6259, 0.7948], ["O", 0.4957, 0.4551, 0.9541], ["O", 0.5053, 0.6667, 0.9018], ["O", 0.7869, 0.6742, 0.761], ["O", 0.93, 0.6616, 0.7125], ["O", 0.9969, 0.0228, 0.669], ["O", 0.842, 0.4136, 0.9099], ["Be", 0.81, 0.5901, 0.7366], ["O", 0.6628, 0.2966, 0.6675], ["Be", 0.9979, 0.5389, 0.779], ["Be", 0.5122, 0.177, 0.6788], ["O", 0.8273, 0.6704, 0.8906], ["O", 0.4624, 0.9722, 0.9041], ["Tb", 0.4491, 0.4638, 0.8381], ["Tb", 0.8505, 0.8395, 0.7116], ["O", 0.6357, 0.4866, 0.7988], ["O", 0.3299, 0.7421, 0.8131], ["Be", 0.2157, 0.1656, 0.8878], ["Be", 0.5613, 0.7323, 0.871], ["O", 0.5129, 0.5309, 0.6649], ["Be", 0.7095, 0.9053, 0.7742], ["O", 0.3856, 0.0339, 0.8351], ["O", 0.6335, 0.3208, 0.9612], ["O", 0.1519, 0.3008, 0.9565], ["Be", 0.0512, 0.0458, 0.8368], ["Tb", 0.716, 0.5097, 0.9254], ["Be", 0.4699, 0.3335, 0.8911], ["Tb", 0.5452, 0.5237, 0.7569], ["O", 0.5911, 0.243, 0.7734], ["O", 0.9744, 0.5375, 0.6663], ["O", 0.8242, 0.2134, 0.7203], ["Tb", 0.3444, 0.3506, 0.6914], ["O", 0.7106, 0.8901, 0.9579], ["O", 0.8515, 0.4395, 0.7927], ["Tb", 0.863, 0.4135, 0.7056], ["Tb", 0.4716, 0.6982, 0.6989], ["Tb", 0.6807, 0.0608, 0.6901], ["O", 0.174, 0.5252, 0.9024], ["O", 0.7856, 0.1664, 0.8911], ["Be", 0.7035, 0.6108, 0.8694], ["O", 1.0, 0.0276, 0.9618], ["O", 0.1878, 0.1874, 0.7188], ["Tb", 0.3278, 0.4838, 0.924], ["Tb", 0.5169, 0.8342, 0.9323], ["O", 0.0279, 0.4553, 0.9617], ["Be", 0.8801, 0.3294, 0.8865], ["O", 0.8063, 0.6648, 0.6655], ["Tb", 0.7571, 0.0249, 0.8549], ["Be", 0.2139, 0.2415, 0.8074], ["Be", 0.8043, 0.8159, 0.8277], ["O", 0.7244, 0.1283, 0.8186], ["O", 0.3616, 0.6572, 0.9569], ["O", 0.5526, 0.8572, 0.7749], ["O", 0.3672, 0.1793, 0.6672], ["O", 0.101, 0.9681, 0.8095], ["O", 0.8747, 0.1782, 0.6634], ["Be", 0.6589, 0.6032, 0.6798], ["Be", 0.4277, 0.0031, 0.7248], ["O", 0.509, 0.0103, 0.959], ["Tb", 0.6574, 0.1821, 0.9265], ["O", 0.5302, 0.1543, 0.7135], ["O", 0.9885, 0.3755, 0.8607], ["O", 0.6664, 0.857, 0.67], ["O", 0.645, 0.6518, 0.7119], ["Be", 0.2858, 0.0958, 0.8343], ["O", 0.125, 0.7603, 0.8378], ["O", 0.2243, 0.2618, 0.7735], ["O", 0.293, 0.9071, 0.7042], ["O", 0.551, 0.8583, 0.8611], ["O", 0.3214, 0.172, 0.9622], ["O", 0.0502, 0.9189, 0.7345], ["O", 0.1203, 0.5151, 0.7995], ["O", 0.5899, 0.4567, 0.875], ["Be", 0.37, 0.8745, 0.6794], ["O", 0.8753, 0.6339, 0.9567], ["O", 0.9727, 0.2315, 0.7678], ["O", 0.1646, 0.0889, 0.9168], ["O", 0.6497, 0.6914, 0.8493], ["O", 0.9024, 0.9383, 0.8521], ["O", 0.3838, 0.9528, 0.7574], ["O", 0.4861, 0.0156, 0.6637], ["Be", 0.8591, 0.0229, 0.9563], ["Tb", 0.3434, 0.8531, 0.862], ["Be", 0.0116, 0.3108, 0.9558], ["Be", 0.6932, 0.3824, 0.7887], ["Be", 0.4749, 0.2955, 0.9501], ["Tb", 0.1483, 0.7594, 0.7401], ["O", 0.8629, 0.1712, 0.9588], ["Be", 0.4084, 0.7163, 0.785], ["Tb", 0.1865, 0.4504, 0.7568], ["O", 0.3588, 0.5014, 0.7241], ["Tb", 0.2992, 0.9906, 0.9303], ["Tb", 0.9351, 0.3046, 0.8132], ["O", 0.3908, 0.5609, 0.7921], ["O", 0.0722, 0.7115, 0.7851], ["O", 0.51, 0.8968, 0.7166], ["O", 0.155, 0.3081, 0.6655], ["Be", 0.0414, 0.8001, 0.8106], ["Be", 0.5694, 0.2778, 0.7394], ["O", 0.3275, 0.3263, 0.8871], ["Be", 0.9612, 0.6723, 0.6765], ["Be", 0.1498, 0.1429, 0.9479], ["O", 0.4418, 0.3148, 0.7366], ["O", 0.0621, 0.1781, 0.82], ["Tb", 0.0078, 0.0394, 0.7744]]}, "structure_after_r2scan": {"lattice_angstrom": [[9.567, 5.524, 0.0], [-9.567, 5.524, 0.0], [0.0, 0.0, 44.844]], "sites_fractional": [["Ga", 0.9949, 0.5071, 0.6274], ["Ga", 0.1516, 0.8307, 0.6255], ["Ga", 0.9951, 0.9995, 0.6265], ["Ga", 0.1643, 0.3375, 0.6247], ["Ga", 0.3297, 0.6776, 0.6261], ["Ga", 0.3359, 0.1708, 0.6252], ["Ga", 0.5004, 0.5081, 0.6236], ["Ga", 0.6658, 0.8412, 0.6281], ["Ga", 0.4958, 0.0031, 0.6226], ["Ga", 0.6682, 0.3336, 0.6276], ["Ga", 0.825, 0.6688, 0.6242], ["Ga", 0.8381, 0.1729, 0.6238], ["N", 0.1616, 0.67, 0.6114], ["N", 0.3242, 0.9988, 0.6112], ["N", 0.1658, 0.1676, 0.6119], ["N", 0.3306, 0.5074, 0.6124], ["N", 0.4998, 0.8372, 0.6111], ["N", 0.5019, 0.3386, 0.6119], ["N", 0.6633, 0.6755, 0.6107], ["N", 0.8324, 0.0021, 0.6113], ["N", 0.6674, 0.1685, 0.6108], ["N", 0.8271, 0.5016, 0.6114], ["N", 0.9904, 0.8353, 0.6102], ["N", 0.0011, 0.3439, 0.6111], ["Ga", 0.1657, 0.6667, 0.568], ["Ga", 0.3312, 0.9993, 0.5676], ["Ga", 0.1662, 0.1659, 0.5681], ["Ga", 0.3326, 0.5013, 0.5681], ["Ga", 0.5008, 0.8333, 0.5678], ["Ga", 0.5011, 0.3339, 0.568], ["Ga", 0.667, 0.6689, 0.5676], ["Ga", 0.8329, 0.9992, 0.568], ["Ga", 0.6673, 0.1675, 0.5675], ["Ga", 0.8324, 0.4997, 0.5681], ["Ga", 0.9987, 0.8339, 0.5673], ["Ga", 0.0003, 0.3356, 0.5677], ["N", 0.0, 0.5, 0.5535], ["N", 0.1667, 0.8333, 0.5535], ["N", 0.0, 0.0, 0.5535], ["N", 0.1667, 0.3333, 0.5535], ["N", 0.3333, 0.6667, 0.5535], ["N", 0.3333, 0.1667, 0.5535], ["N", 0.5, 0.5, 0.5535], ["N", 0.6667, 0.8333, 0.5535], ["N", 0.5, 0.0, 0.5535], ["N", 0.6667, 0.3333, 0.5535], ["N", 0.8333, 0.6667, 0.5535], ["N", 0.8333, 0.1667, 0.5535], ["Ga", 0.0, 0.5, 0.5098], ["Ga", 0.1667, 0.8333, 0.5098], ["Ga", 0.0, 0.0, 0.5098], ["Ga", 0.1667, 0.3333, 0.5098], ["Ga", 0.3333, 0.6667, 0.5098], ["Ga", 0.3333, 0.1667, 0.5098], ["Ga", 0.5, 0.5, 0.5098], ["Ga", 0.6667, 0.8333, 0.5098], ["Ga", 0.5, 0.0, 0.5098], ["Ga", 0.6667, 0.3333, 0.5098], ["Ga", 0.8333, 0.6667, 0.5098], ["Ga", 0.8333, 0.1667, 0.5098], ["N", 0.1667, 0.6667, 0.4956], ["N", 0.3333, 1.0, 0.4956], ["N", 0.1667, 0.1667, 0.4956], ["N", 0.3333, 0.5, 0.4956], ["N", 0.5, 0.8333, 0.4956], ["N", 0.5, 0.3333, 0.4956], ["N", 0.6667, 0.6667, 0.4956], ["N", 0.8333, 1.0, 0.4956], ["N", 0.6667, 0.1667, 0.4956], ["N", 0.8333, 0.5, 0.4956], ["N", 0.0, 0.8333, 0.4956], ["N", 1.0, 0.3333, 0.4956], ["Ga", 0.1667, 0.6667, 0.4519], ["Ga", 0.3333, 1.0, 0.4519], ["Ga", 0.1667, 0.1667, 0.4519], ["Ga", 0.3333, 0.5, 0.4519], ["Ga", 0.5, 0.8333, 0.4519], ["Ga", 0.5, 0.3333, 0.4519], ["Ga", 0.6667, 0.6667, 0.4519], ["Ga", 0.8333, 1.0, 0.4519], ["Ga", 0.6667, 0.1667, 0.4519], ["Ga", 0.8333, 0.5, 0.4519], ["Ga", 0.0, 0.8333, 0.4519], ["Ga", 1.0, 0.3333, 0.4519], ["N", 0.0, 0.5, 0.4376], ["N", 0.1667, 0.8333, 0.4376], ["N", 0.0, 0.0, 0.4376], ["N", 0.1667, 0.3333, 0.4376], ["N", 0.3333, 0.6667, 0.4376], ["N", 0.3333, 0.1667, 0.4376], ["N", 0.5, 0.5, 0.4376], ["N", 0.6667, 0.8333, 0.4376], ["N", 0.5, 0.0, 0.4376], ["N", 0.6667, 0.3333, 0.4376], ["N", 0.8333, 0.6667, 0.4376], ["N", 0.8333, 0.1667, 0.4376], ["Ga", 0.0, 0.5, 0.394], ["Ga", 0.1667, 0.8333, 0.394], ["Ga", 0.0, 0.0, 0.394], ["Ga", 0.1667, 0.3333, 0.394], ["Ga", 0.3333, 0.6667, 0.394], ["Ga", 0.3333, 0.1667, 0.394], ["Ga", 0.5, 0.5, 0.394], ["Ga", 0.6667, 0.8333, 0.394], ["Ga", 0.5, 0.0, 0.394], ["Ga", 0.6667, 0.3333, 0.394], ["Ga", 0.8333, 0.6667, 0.394], ["Ga", 0.8333, 0.1667, 0.394], ["N", 0.1667, 0.6667, 0.3797], ["N", 0.3333, 1.0, 0.3797], ["N", 0.1667, 0.1667, 0.3797], ["N", 0.3333, 0.5, 0.3797], ["N", 0.5, 0.8333, 0.3797], ["N", 0.5, 0.3333, 0.3797], ["N", 0.6667, 0.6667, 0.3797], ["N", 0.8333, 1.0, 0.3797], ["N", 0.6667, 0.1667, 0.3797], ["N", 0.8333, 0.5, 0.3797], ["N", 0.0, 0.8333, 0.3797], ["N", 1.0, 0.3333, 0.3797], ["H", 0.3333, 1.0, 0.357], ["H", 0.1667, 0.1667, 0.357], ["H", 0.3333, 0.5, 0.357], ["H", 0.5, 0.8333, 0.357], ["H", 0.6667, 0.6667, 0.357], ["H", 0.6667, 0.1667, 0.357], ["H", 0.8333, 0.5, 0.357], ["H", 0.0, 0.8333, 0.357], ["H", 1.0, 0.3333, 0.357], ["Ga", 0.0047, 0.4934, 0.0012], ["Ga", 0.1696, 0.8268, 0.9995], ["Ga", 0.0022, 0.9966, 0.0023], ["Ga", 0.1708, 0.3271, 0.0009], ["Ga", 0.3374, 0.6638, 0.9976], ["Ga", 0.3343, 0.1634, 0.0035], ["Ga", 0.5022, 0.4934, 0.9975], ["Ga", 0.6715, 0.8345, 0.9985], ["Ga", 0.5024, 0.9987, 0.9995], ["Ga", 0.6673, 0.3319, 0.0016], ["Ga", 0.843, 0.6612, 0.9965], ["Ga", 0.8347, 0.1649, 0.0026], ["N", 0.1715, 0.6616, 0.0142], ["N", 0.3349, 0.9954, 0.0147], ["N", 0.1675, 0.1631, 0.0162], ["N", 0.337, 0.4965, 0.0128], ["N", 0.5032, 0.8306, 0.0133], ["N", 0.5013, 0.3325, 0.0159], ["N", 0.6718, 0.6641, 0.0107], ["N", 0.8341, 0.9972, 0.0154], ["N", 0.6688, 0.1648, 0.0147], ["N", 0.8382, 0.496, 0.0144], ["N", 0.0025, 0.8289, 0.0136], ["N", 0.0045, 0.3271, 0.0157], ["Ga", 0.168, 0.6663, 0.0575], ["Ga", 0.3334, 0.9988, 0.0579], ["Ga", 0.1665, 0.1667, 0.0589], ["Ga", 0.3343, 0.5001, 0.057], ["Ga", 0.5003, 0.8328, 0.057], ["Ga", 0.5003, 0.3342, 0.0585], ["Ga", 0.6676, 0.6662, 0.0561], ["Ga", 0.8329, 0.9993, 0.0584], ["Ga", 0.6664, 0.1663, 0.0581], ["Ga", 0.8341, 0.5001, 0.0577], ["Ga", 0.0001, 0.8319, 0.0574], ["Ga", 0.0008, 0.3328, 0.0586], ["N", 0.0, 0.5, 0.0722], ["N", 0.1667, 0.8333, 0.0722], ["N", 0.0, 0.0, 0.0722], ["N", 0.1667, 0.3333, 0.0722], ["N", 0.3333, 0.6667, 0.0722], ["N", 0.3333, 0.1667, 0.0722], ["N", 0.5, 0.5, 0.0722], ["N", 0.6667, 0.8333, 0.0722], ["N", 0.5, 0.0, 0.0722], ["N", 0.6667, 0.3333, 0.0722], ["N", 0.8333, 0.6667, 0.0722], ["N", 0.8333, 0.1667, 0.0722], ["Ga", 0.0, 0.5, 0.1158], ["Ga", 0.1667, 0.8333, 0.1158], ["Ga", 0.0, 0.0, 0.1158], ["Ga", 0.1667, 0.3333, 0.1158], ["Ga", 0.3333, 0.6667, 0.1158], ["Ga", 0.3333, 0.1667, 0.1158], ["Ga", 0.5, 0.5, 0.1158], ["Ga", 0.6667, 0.8333, 0.1158], ["Ga", 0.5, 0.0, 0.1158], ["Ga", 0.6667, 0.3333, 0.1158], ["Ga", 0.8333, 0.6667, 0.1158], ["Ga", 0.8333, 0.1667, 0.1158], ["N", 0.1667, 0.6667, 0.1301], ["N", 0.3333, 1.0, 0.1301], ["N", 0.1667, 0.1667, 0.1301], ["N", 0.3333, 0.5, 0.1301], ["N", 0.5, 0.8333, 0.1301], ["N", 0.5, 0.3333, 0.1301], ["N", 0.6667, 0.6667, 0.1301], ["N", 0.8333, 1.0, 0.1301], ["N", 0.6667, 0.1667, 0.1301], ["N", 0.8333, 0.5, 0.1301], ["N", 0.0, 0.8333, 0.1301], ["N", 1.0, 0.3333, 0.1301], ["Ga", 0.1667, 0.6667, 0.1737], ["Ga", 0.3333, 1.0, 0.1737], ["Ga", 0.1667, 0.1667, 0.1737], ["Ga", 0.3333, 0.5, 0.1737], ["Ga", 0.5, 0.8333, 0.1737], ["Ga", 0.5, 0.3333, 0.1737], ["Ga", 0.6667, 0.6667, 0.1737], ["Ga", 0.8333, 1.0, 0.1737], ["Ga", 0.6667, 0.1667, 0.1737], ["Ga", 0.8333, 0.5, 0.1737], ["Ga", 0.0, 0.8333, 0.1737], ["Ga", 1.0, 0.3333, 0.1737], ["N", 0.0, 0.5, 0.188], ["N", 0.1667, 0.8333, 0.188], ["N", 0.0, 0.0, 0.188], ["N", 0.1667, 0.3333, 0.188], ["N", 0.3333, 0.6667, 0.188], ["N", 0.3333, 0.1667, 0.188], ["N", 0.5, 0.5, 0.188], ["N", 0.6667, 0.8333, 0.188], ["N", 0.5, 0.0, 0.188], ["N", 0.6667, 0.3333, 0.188], ["N", 0.8333, 0.6667, 0.188], ["N", 0.8333, 0.1667, 0.188], ["Ga", 0.0, 0.5, 0.2317], ["Ga", 0.1667, 0.8333, 0.2317], ["Ga", 0.0, 0.0, 0.2317], ["Ga", 0.1667, 0.3333, 0.2317], ["Ga", 0.3333, 0.6667, 0.2317], ["Ga", 0.3333, 0.1667, 0.2317], ["Ga", 0.5, 0.5, 0.2317], ["Ga", 0.6667, 0.8333, 0.2317], ["Ga", 0.5, 0.0, 0.2317], ["Ga", 0.6667, 0.3333, 0.2317], ["Ga", 0.8333, 0.6667, 0.2317], ["Ga", 0.8333, 0.1667, 0.2317], ["N", 0.1667, 0.6667, 0.2459], ["N", 0.3333, 1.0, 0.2459], ["N", 0.1667, 0.1667, 0.2459], ["N", 0.3333, 0.5, 0.2459], ["N", 0.5, 0.8333, 0.2459], ["N", 0.5, 0.3333, 0.2459], ["N", 0.6667, 0.6667, 0.2459], ["N", 0.8333, 1.0, 0.2459], ["N", 0.6667, 0.1667, 0.2459], ["N", 0.8333, 0.5, 0.2459], ["N", 0.0, 0.8333, 0.2459], ["N", 1.0, 0.3333, 0.2459], ["H", 0.3333, 1.0, 0.2687], ["H", 0.1667, 0.1667, 0.2687], ["H", 0.3333, 0.5, 0.2687], ["H", 0.5, 0.8333, 0.2687], ["H", 0.6667, 0.6667, 0.2687], ["H", 0.6667, 0.1667, 0.2687], ["H", 0.8333, 0.5, 0.2687], ["H", 0.0, 0.8333, 0.2687], ["H", 1.0, 0.3333, 0.2687], ["O", 0.1717, 0.8154, 0.8988], ["O", 0.1801, 0.0702, 0.861], ["Tb", 0.0179, 0.829, 0.8701], ["Be", 0.2825, 0.2392, 0.7456], ["Tb", 0.0518, 0.6187, 0.9288], ["Be", 0.2733, 0.5726, 0.8179], ["Be", 0.1483, 0.4748, 0.8709], ["O", 0.1775, 0.8096, 0.9593], ["O", 0.347, 0.2524, 0.8233], ["Tb", 0.5153, 0.0521, 0.7983], ["Tb", 0.177, 0.0123, 0.6937], ["Be", 0.1672, 0.6961, 0.8118], ["O", 0.7932, 0.9, 0.801], ["Be", 0.8615, 0.1486, 0.7459], ["O", 0.0278, 0.5181, 0.7446], ["O", 0.3358, 0.7269, 0.6664], ["O", 0.8064, 0.9784, 0.7451], ["Be", 0.0107, 0.1733, 0.6712], ["Be", 0.4458, 0.8524, 0.751], ["O", 0.0923, 0.8173, 0.6647], ["O", 0.3208, 0.6957, 0.7532], ["O", 0.4997, 0.2679, 0.9163], ["O", 0.7021, 0.4364, 0.7331], ["O", 0.2743, 0.513, 0.8487], ["O", 0.8704, 0.7185, 0.8218], ["Be", 0.7791, 0.6287, 0.7954], ["O", 0.4911, 0.4538, 0.9561], ["O", 0.5251, 0.6467, 0.9061], ["O", 0.7873, 0.6776, 0.7614], ["O", 0.9275, 0.6628, 0.7131], ["O", 0.9971, 0.0214, 0.6695], ["O", 0.8376, 0.4122, 0.9107], ["Be", 0.8076, 0.592, 0.737], ["O", 0.6616, 0.2918, 0.6678], ["Be", 0.9937, 0.5367, 0.7802], ["Be", 0.509, 0.1757, 0.6789], ["O", 0.8296, 0.6684, 0.8906], ["O", 0.461, 0.9865, 0.904], ["Tb", 0.4511, 0.4676, 0.8381], ["Tb", 0.8521, 0.8423, 0.7123], ["O", 0.6346, 0.488, 0.799], ["O", 0.3312, 0.7432, 0.8145], ["Be", 0.217, 0.1731, 0.8876], ["Be", 0.5707, 0.7215, 0.8762], ["O", 0.5128, 0.5355, 0.6648], ["Be", 0.7089, 0.9058, 0.7754], ["O", 0.3902, 0.0347, 0.8374], ["O", 0.6292, 0.3205, 0.9618], ["O", 0.1491, 0.3019, 0.9573], ["Be", 0.0545, 0.0464, 0.8371], ["Tb", 0.7051, 0.5133, 0.9255], ["Be", 0.4721, 0.338, 0.89], ["Tb", 0.5421, 0.5211, 0.7567], ["O", 0.5886, 0.2433, 0.7739], ["O", 0.972, 0.5372, 0.6668], ["O", 0.8186, 0.2109, 0.7217], ["Tb", 0.3444, 0.3534, 0.6916], ["O", 0.7088, 0.8934, 0.9578], ["O", 0.8488, 0.4346, 0.7939], ["Tb", 0.8602, 0.4137, 0.7068], ["Tb", 0.4702, 0.7018, 0.6996], ["Tb", 0.6775, 0.0629, 0.6898], ["O", 0.1834, 0.5404, 0.9027], ["O", 0.7897, 0.1654, 0.8929], ["Be", 0.7107, 0.6078, 0.8678], ["O", 0.9978, 0.0281, 0.9619], ["O", 0.1803, 0.1901, 0.7192], ["Tb", 0.3273, 0.4821, 0.9255], ["Tb", 0.5198, 0.8358, 0.9295], ["O", 0.0279, 0.4585, 0.9618], ["Be", 0.88, 0.3291, 0.888], ["O", 0.8066, 0.6676, 0.6658], ["Tb", 0.7506, 0.016, 0.858], ["Be", 0.2187, 0.24, 0.8078], ["Be", 0.8067, 0.819, 0.8288], ["O", 0.7194, 0.1218, 0.8214], ["O", 0.3675, 0.6623, 0.9569], ["O", 0.5521, 0.8595, 0.7767], ["O", 0.3678, 0.1813, 0.6674], ["O", 0.0879, 0.958, 0.8106], ["O", 0.8764, 0.1781, 0.664], ["Be", 0.6589, 0.6096, 0.6797], ["Be", 0.4284, 0.9992, 0.725], ["O", 0.5058, 0.0068, 0.9589], ["Tb", 0.6519, 0.1844, 0.9265], ["O", 0.5269, 0.1525, 0.7137], ["O", 0.9912, 0.3776, 0.8628], ["O", 0.663, 0.8574, 0.6698], ["O", 0.6446, 0.6531, 0.7122], ["Be", 0.3021, 0.1076, 0.8378], ["O", 0.123, 0.7564, 0.8387], ["O", 0.2265, 0.2628, 0.7742], ["O", 0.2926, 0.9032, 0.7046], ["O", 0.5498, 0.8477, 0.8738], ["O", 0.3191, 0.1732, 0.9628], ["O", 0.0551, 0.9203, 0.7356], ["O", 0.1194, 0.5166, 0.8011], ["O", 0.5955, 0.4531, 0.8727], ["Be", 0.3579, 0.8712, 0.6777], ["O", 0.8683, 0.6339, 0.9571], ["O", 0.9702, 0.2312, 0.7691], ["O", 0.1639, 0.0996, 0.9168], ["O", 0.6523, 0.6951, 0.8506], ["O", 0.9047, 0.9423, 0.8533], ["O", 0.3811, 0.9525, 0.7579], ["O", 0.4787, 0.0123, 0.6637], ["Be", 0.8576, 0.0256, 0.9564], ["Tb", 0.3396, 0.8495, 0.8642], ["Be", 0.0092, 0.3129, 0.9562], ["Be", 0.692, 0.3828, 0.7892], ["Be", 0.4724, 0.2976, 0.951], ["Tb", 0.1467, 0.7601, 0.7412], ["O", 0.8623, 0.1736, 0.9596], ["Be", 0.4085, 0.7167, 0.786], ["Tb", 0.1839, 0.449, 0.7579], ["O", 0.3585, 0.5032, 0.725], ["Tb", 0.2957, 0.993, 0.9309], ["Tb", 0.9328, 0.3013, 0.8152], ["O", 0.3898, 0.5616, 0.7933], ["O", 0.068, 0.7079, 0.7863], ["O", 0.515, 0.901, 0.7188], ["O", 0.1549, 0.3078, 0.6655], ["Be", 0.0356, 0.7939, 0.8116], ["Be", 0.564, 0.2747, 0.7398], ["O", 0.3311, 0.3326, 0.8858], ["Be", 0.9603, 0.6727, 0.6769], ["Be", 0.1458, 0.1466, 0.9481], ["O", 0.4365, 0.3106, 0.7362], ["O", 0.0687, 0.1805, 0.8208], ["Tb", 0.0081, 0.0394, 0.7752]]}, "definitions": "The barrier for holes is the channel's valence edge less the insulator's, and that for electrons is the insulator's conduction edge less the channel's. By our own rule, the glass's valence edge passes over one filled level for every 20 anions, which in oxides usually puts it 0.2 to 0.7 eV under the highest, and with nitrogen can put it further. Its conduction edge passes over up to as many empty levels that are spread over fewer than ten atoms.", "run_times": ["r²SCAN and HSE06 on the channel's crystal in our DFT code (4 atoms): 11 s on 16 vCPUs (Intel Xeon).", "melt, quench and vibrations of the glass with PET-MAD, 6 runs (121 atoms): 1,075 to 2,117 s each on 4 vCPUs (Intel Xeon).", "r²SCAN relaxation of the glass in our DFT code, 6 runs (121 atoms): 95 to 369 s each on 16 vCPUs (AMD EPYC, Intel Xeon).", "levels of the glass in our DFT code, once with HSE06 and twice with dielectric-dependent PBE0, 6 runs (121 atoms): 212 to 403 s each on 16 vCPUs (AMD EPYC, Intel Xeon).", "melt and quench of the insulator on the channel with PET-MAD, 10 runs (298 atoms): 808 to 1,877 s each on 16 vCPUs (AMD EPYC, Intel Xeon).", "r²SCAN relaxation of the stack in our DFT code, 10 runs (388 atoms): 282 to 616 s each on 16 vCPUs (AMD EPYC, Intel Xeon)."]}